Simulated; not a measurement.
{"formula": "Ti5NiZn4", "space_group": "P4/mmm", "property": "relaxed structure and formation energy", "method": {"name": "r²SCAN", "program": "dft", "known_error": "On magnetic metals in our tests, it missed measured formation enthalpies by 0.08 eV per atom and volumes by 2% on average. Its competing phases and elements may have used any of our builds. Put on one zero, their energies agreed within 0.13 meV per atom in nine of ten, but about one magnetic run in fifty ended in another state."}, "notes": ["A learned potential took the relaxation's first steps, and DFT finished it. No distortion of lower symmetry was looked for, except any that an order of spins or orbitals brings, so the crystal may be unstable against one.", "The hull is built from a list of measured and predicted phases of these elements, in the same method. Most of those were relaxed by a learned potential and then loosely by DFT, which in a few left the potential's cell as it was.", "In our tests the cohesive energies of 22 transition metals missed by 0.4 eV per atom on average, and a compound carries its elements' errors in proportion.", "The states at the Fermi level are averaged over about 0.1 eV.", "A label such as Ti1 counts that element's sites, in the structure's order.", "The formation energy is relative to ω-Ti (lower in r²SCAN than its usual form), ferromagnetic fcc Ni and hcp Zn.", "Our list of phases has no other structure of this formula, so none was compared.", "r²SCAN can give a metal moments that are too large, or that the real one lacks, and can choose the wrong order."], "caution": "Some of these results are doubtful; see the notes after them.", "structure": {"cell": {"a": 2.813, "c": 18.91}, "sites": [["Ti", "1a", 0, 0, 0], ["Ti", "2g", 0, 0, 0.2047], ["Ti", "2g", 0, 0, 0.4101], ["Ni", "1d", 0.5, 0.5, 0.5], ["Zn", "2h", 0.5, 0.5, 0.1023], ["Zn", "2h", 0.5, 0.5, 0.3068]], "relaxed_in": "r²SCAN", "before_relaxation": {"source": "a calculated one from the Alexandria database", "space_group": "P4/mmm", "cell": {"a": 3.116, "c": 15.658}, "sites": [["Ti", "1a", 0, 0, 0], ["Ti", "2g", 0, 0, 0.2039], ["Ti", "2g", 0, 0, 0.4085], ["Ni", "1d", 0.5, 0.5, 0.5], ["Zn", "2h", 0.5, 0.5, 0.1017], ["Zn", "2h", 0.5, 0.5, 0.3056]]}}, "values": {"formation_energy_eV_per_atom": -0.262, "energy_above_hull_meV_per_atom": 28, "cohesive_energy_eV_per_atom": 3.66, "band_gap_eV": 0.0, "states_at_fermi_level_per_eV_per_atom": 0.69, "unenhanced_sommerfeld_coefficient_mJ_per_K2_per_mol_of_atoms": 1.62, "density_g_per_cm3": 6.21, "volume_Å3_per_atom": 14.96, "magnetic_order": "ferrimagnetic", "kind_of_order_is_decided_in_this_method": false, "net_moment_μB_per_formula_unit": 2.94, "dimensions_of_bonding": 3, "is_polar": false, "nearest_neighbours_Å": {"Ti–Ni": 2.62, "Ti–Zn": 2.77}, "neighbours": {"Ti1": "8 Zn at 2.77 Å and 4 Ti at 2.81 Å [cuboctahedron]", "Ti2": "8 Zn (4 at 2.77 and 4 at 2.78 Å) and 4 Ti at 2.81 Å [cuboctahedron]", "Ti3": "4 Ni at 2.62 Å, 4 Zn at 2.79 Å and 4 Ti at 2.81 Å [cuboctahedron]", "Ni": "8 Ti at 2.62 Å and 4 Ni at 2.81 Å [cuboctahedron]", "Zn1": "8 Ti (4 at 2.77 and 4 at 2.78 Å) and 4 Zn at 2.81 Å [cuboctahedron]", "Zn2": "8 Ti (4 at 2.77 and 4 at 2.79 Å) and 4 Zn at 2.81 Å [cuboctahedron]"}, "shortest_distances_of_other_pairs_Å": {"Ni–Zn": 3.65}, "lowest_mixture_of_other_formulas": [{"formula": "TiZn", "space_group": "P4/mmm", "share_of_atoms": 0.8, "formation_energy_eV_per_atom": -0.263, "structure_is_by_analogy": true}, {"formula": "TiNi", "space_group": "Cmcm", "share_of_atoms": 0.2, "formation_energy_eV_per_atom": -0.4, "structure_is_from": "the Materials Project"}], "energy_above_that_mixture_meV_per_atom": 28}, "notes_on_the_results": {"notes": ["The crystal's relaxation moved far from the starting structure.", "The magnetic order is undecided, since the lowest states are too close to rank with confidence."]}, "run_times": {"relaxation_and_ground_state": ["The learned potential PET-OMat, first guess at the structure, which DFT may not use (10 atoms): 6 s on 4 vCPUs (Intel Xeon).", "r²SCAN single point, 3 runs (10 atoms, spin-polarised): from 35 s (64 k-points) to 4.4 min (400 k-points, light settings) on 4 vCPUs (AMD EPYC), summing to 8.5 min.", "r²SCAN relaxation, 5 runs (spin-polarised): from 17 s (10 atoms, 242 k-points, 5 steps) to 92 s (20 atoms, 169 k-points, 10 steps) on 16 vCPUs (AMD EPYC), summing to 3.3 min.", "r²SCAN single point, 22 runs (10 atoms, light settings): from 12 s (392 k-points) to 56 s (324 k-points, spin-polarised) on 4 vCPUs, summing to 11 min.", "r²SCAN single point, 22 runs (spin-polarised): from 13 s (10 atoms, 676 k-points) to 59 s (20 atoms, 200 k-points, light settings) on 16 vCPUs (AMD EPYC), summing to 9.4 min.", "r²SCAN single point with band energies (10 atoms, 676 k-points, bands at 167 k-points, spin-polarised): 28 s on 16 vCPUs (AMD EPYC).", "Together these used 4.9 vCPU-hours."]}}